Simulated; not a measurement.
{"formula": "TiO", "space_group": "C2/m", "property": "lattice thermal conductivity", "of": {"temperature_K": 600}, "method": {"name": "the phonons' Boltzmann equation with three-phonon, four-phonon and isotope scattering but none by electrons or spins, and wave-like tunnelling between branches, on forces from r²SCAN+U", "program": "The DFT code, phono3py 4.13 and FourPhonon 1.3, with our own scripts for the force constants", "known_error": "In our test of r²SCAN near 300 K on 44 crystals that are bonded in three dimensions, it lay typically 13% above single crystals' measured values and 50% above polycrystals', and one in ten was off by a factor of 2. None of those was a metal or a magnet, or held hydrogen."}, "notes": ["The conductivity is a mean over directions, for the perfect lattice as it is at 0 K, whether or not that survives to this temperature.", "The force constants were fitted to the forces in 64 randomly displaced supercells, without the long-range forces of Born charges, which need a gap.", "The forces are those of the antiferromagnetic state that was calculated, at 0 K. Heat that the spins carry is left out, and so is their scattering of phonons. That scattering would lower the lattice's part, above all where the spins are disordered.", "The strongest bonds set the cubic forces' share, which says little of a loosely held atom.", "The carriers' medians are weighted by the heat that each mode carries, and that of the free path needn't be the product of the other two. These medians follow whichever modes still carry the heat, so more scattering can raise them.", "Branches are counted from the lowest at each wavevector.", "The phonons' mesh has 990 wavevectors, and a listed mode's share of the heat is that of all its equivalent wavevectors together. The modes nearest Γ also stand for the longer waves that the mesh misses, so their shares, and those of the lowest frequencies, depend on the mesh.", "Tunnelling between branches is in the conductivity, and is left out of the shares of the heat and of the medians.", "The grains' walls are taken to scatter every phonon. The values by axis within one grain have the bulk crystal's tunnelling.", "An element's sites are numbered in the order in which the structure lists them.", "The heat capacity and the diffusivity too are the vibrations' alone.", "The supercells' electrons are smeared by 0.2 eV, which weakens any anomaly that comes from the Fermi surface.", "Wavevectors q are in the reciprocal axes of the conventional cell.", "The remaining notes are on the crystal's structure and ground state.", "A real form can lie above another if it is made at high pressure or temperature. DFT can also misrank two forms, as r²SCAN puts rutile above anatase, and hcp Co above bcc.", "r²SCAN+U can choose the wrong magnetic order, or give one to a crystal that really has none.", "A U can give moments to a compound with one d electron that really has none, as it does the metal SrVO₃, and VO₂, whose ions really pair."], "caution": "Some of these results are doubtful; see the notes after them.", "values": {"conductivity_W_per_m_K": 9.6, "conductivity_by_axis_W_per_m_K": {"a": 10, "b": 10, "c": 8.7}, "isotopically_pure_conductivity_W_per_m_K": 9.7, "conductivity_in_100_nm_grains_W_per_m_K": 6.8, "conductivity_by_axis_within_one_100_nm_grain_W_per_m_K": {"a": 7.0, "b": 7.4, "c": 6.1}, "frequency_below_which_heat_is_carried_in_100_nm_grains_cm-1": {"50%": 130, "90%": 262}, "percent_of_heat_by_the_lowest_three_branches_in_100_nm_grains": 76, "lattice_thermal_diffusivity_mm2_per_s": 2.8, "isochoric_heat_capacity_MJ_per_m3_K": 3.49, "heat_carriers": {"median_free_path_nm": 28, "median_speed_km_per_s": 4.2, "median_lifetime_ps": 5.6, "percent_of_heat_capacity_that_carries_half_the_heat": 1.1}, "frequency_below_which_heat_is_carried_cm-1": {"50%": 111, "90%": 231}, "percent_of_heat_by_frequency_cm-1": {"0 to 50": 15, "50 to 100": 28, "100 to 150": 29, "150 to 200": 14, "200 to 250": 5, "250 to 300": 4, "over 300": 5}, "percent_of_heat_by_branch": {"1": 35, "2": 23, "3": 24, "4": 3, "5": 2, "6": 2, "7 to 30": 11}, "modes_that_carry_the_most_heat": [{"branch": 1, "at": "q = (0, 0, 1/9)", "equivalent_wavevectors": 2, "frequency_cm-1": 28, "speed_km_per_s": 4.1, "lifetime_ps": 100, "percent_of_heat": 2.3}, {"branch": 1, "at": "q = (1/5, 0, 0)", "equivalent_wavevectors": 2, "frequency_cm-1": 33, "speed_km_per_s": 4.5, "lifetime_ps": 72, "percent_of_heat": 2.2}, {"branch": 1, "at": "q = (1/5, 0, −1/9)", "equivalent_wavevectors": 2, "frequency_cm-1": 37, "speed_km_per_s": 4.4, "lifetime_ps": 76, "percent_of_heat": 2.1}, {"branch": 3, "at": "q = (1/5, 0, 0)", "equivalent_wavevectors": 2, "frequency_cm-1": 61, "speed_km_per_s": 8.1, "lifetime_ps": 20, "percent_of_heat": 1.9}, {"branch": 1, "at": "q = (0, 1/11, 0)", "equivalent_wavevectors": 2, "frequency_cm-1": 31, "speed_km_per_s": 4.2, "lifetime_ps": 69, "percent_of_heat": 1.9}, {"branch": 3, "at": "q = (1/5, 1/11, 0)", "equivalent_wavevectors": 4, "frequency_cm-1": 84, "speed_km_per_s": 8.0, "lifetime_ps": 11, "percent_of_heat": 1.8}, {"branch": 2, "at": "q = (0, 1/11, 0)", "equivalent_wavevectors": 2, "frequency_cm-1": 33, "speed_km_per_s": 4.5, "lifetime_ps": 50, "percent_of_heat": 1.6}, {"branch": 3, "at": "q = (1/5, 1/11, −1/9)", "equivalent_wavevectors": 4, "frequency_cm-1": 87, "speed_km_per_s": 7.7, "lifetime_ps": 10, "percent_of_heat": 1.5}], "heat_capacity_weighted_anharmonic_linewidth_percent_of_frequency": 1.7, "cubic_forces_at_classical_thermal_displacements_percent_of_harmonic": 20, "four_phonon_percent_of_heat_carrying_phonons_scattering": 7, "tunnelling_percent_of_conductivity": 3}, "structure": {"cell": {"a": 9.487, "b": 4.188, "c": 5.884, "beta": 107.88}, "sites": [["Ti", "2a", 0, 0, 0], ["Ti", "4i", 0.3375, 0, 0.6697], ["Ti", "4i", 0.3565, 0, 0.1693], ["O", "2d", 0, 0.5, 0.5], ["O", "4i", 0.1753, 0, 0.3234], ["O", "4i", 0.1778, 0, 0.8497]], "relaxed_in": "r²SCAN+U (U = 1.4 eV on Ti)", "starting_structure": "a measured one from the Crystallography Open Database"}, "ground_state": {"method": "r²SCAN+U", "program": "dft", "energy_above_hull_meV_per_atom": 19, "magnetic_order": "antiferromagnetic"}, "notes_on_the_results": {"notes": ["In r²SCAN+U the crystal has no gap, or one of under 0.1 eV. Heat that electrons carry, which is most of a good metal's, is left out, and so is their scattering of phonons. In our test, InAs, InSb and black phosphorus, whose calculated gaps are under 0.1 eV, came within 13% of their measured conductivities. Cu, TiC and θ-TaN came within 15% of the lattice's part in published calculations that have that scattering, but W was 4 times as high. Al was about 2 to 3.5 times as high as published even without it. TiN, HfN, TaC and NbC, which were checked for their high values, were 4 to 9 times as high as published lattice parts.", "The conductivity would be 8% higher without four-phonon scattering, and 1% higher in the relaxation-time approximation.", "Our own correction for the longest sound waves, which phono3py's mesh samples poorly, gives 11% of the conductivity.", "Tunnelling isn't calculated again for the mean values without four-phonon scattering, with one isotope of each element and in grains, but is held at 0.32 W/(m K).", "By the fitted force constants, the lowest optical mode at Γ is 206 cm⁻¹, with 95% of its kinetic energy on Ti (49% on Ti2 and 45% on Ti3); and the lowest mode of the waves that double the cell, at q = (0, 0, 1/2), is 101 cm⁻¹, moving the atoms mostly along b, with 83% of its kinetic energy on Ti (43% on Ti3 and 24% on Ti1) and 17% on O (13% on O3).", "A separate calculation of its harmonic spectrum, by frozen waves, found no imaginary mode at its own wavevectors.", "The remaining notes are on the crystal's structure and ground state.", "Another structure of this formula, one from the Materials Project in space group P-62m, lies 6 meV per atom below the crystal.", "The lowest calculated mixture of competing phases rests on the fitted energy of Ti, with which that metal's compounds are usually off by 0.1 eV for each of its atoms, and seldom by over 0.3. Alloys and other metal-rich compounds of Ti are left out in r²SCAN+U, and one of them might lower the mixture."]}, "run_times": {"this_property": ["Drawing of randomly displaced supercells: 2 s on 4 vCPUs (AMD EPYC).", "r²SCAN+U single point, 74 runs (spin-polarised): from 1.8 min (60 atoms, 36 k-points) to 15 min (80 atoms, 36 k-points) on 16 vCPUs (AMD EPYC), summing to 6.3 h.", "phono3py and FourPhonon, phonon Boltzmann transport with three-phonon scattering and randomly sampled four-phonon processes, after a fit of force constants to given forces (10 atoms, 990 three-phonon q-points): 5.4 min on 16 vCPUs (AMD EPYC).", "Together these used 103 vCPU-hours."]}}